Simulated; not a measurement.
{"formula": "Y2ZrGaN", "space_group": "P4/mmm", "property": "magnetic ground state among collinear orders", "method": {"name": "r²SCAN", "program": "dft", "known_error": "On metals with no moment on V to Ni or in an f shell in our tests, it told rightly whether a magnet has a net moment or is an antiferromagnet in 4 of 7, gave moments to 7 of 18 that have no magnetic order, and made weak magnets' moments several times too large. Its competing phases and elements may have used any of our builds. Put on one zero, their energies agreed within 0.13 meV per atom in nine of ten, but about one magnetic run in fifty ended in another state."}, "notes": ["The moments are spins alone, and a site's is that within a sphere whose radius is about 0.4 of its atom's shortest bond."], "caution": "Some of these results are doubtful; see the notes after them.", "structure": {"cell": {"a": 4.753, "c": 4.421}, "sites": [["Y", "2e", 0, 0.5, 0.5], ["Zr", "1a", 0, 0, 0], ["Ga", "1c", 0.5, 0.5, 0], ["N", "1b", 0, 0, 0.5]], "relaxed_in": "r²SCAN", "starting_structure": "a calculated one from the Alexandria database"}, "values": {"magnetic_order": "antiferromagnetic", "kind_of_order_is_decided_in_this_method": true, "net_moment_μB_per_formula_unit": 0.0, "site_moments_μB": {"Zr": [0.18, -0.18]}, "list_of_orders": [{"order": "the ground state's order (spins opposed in all of the Zr–Zr pairs at 4.73 Å)", "energy_meV_per_magnetic_atom": -9.7}, {"order": "no moments", "energy_meV_per_magnetic_atom": 0}]}, "ground_state": {"method": "r²SCAN", "program": "dft", "energy_above_hull_meV_per_atom": 109}, "notes_on_the_results": {"notes": ["By their coarse meshes of k-points, the list's energies can be several meV off.", "Spins are parallel out to 4.42 Å, and opposed in all of the Zr–Zr pairs at 4.75 Å and in all at 6.49 Å. The spins form alternating (110) layers, 3.4 Å apart. The pairs that N bridges at over 140° are Zr–N–Zr at 4.42 Å (180°), all parallel. Only some starts reach its moments, and DFT often gives such a metal moments that the real one lacks, so this one's may not be real.", "This is the lowest state found from eight collinear starts. The list's distances and energies, per Zr, are from rougher runs with fewer k-points, on the structure relaxed from parallel spins. With the two compared states relaxed and with the full k-points, this state lies 17.5 meV per Zr below the state without moments."]}}